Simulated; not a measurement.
{"formula": "K2PdSe10", "space_group": "Pbam", "property": "relaxed structure and ground state", "method": {"name": "vdW-DF3-opt2", "program": "VASP 6.6.1", "in_general": "The crystal is relaxed with density functional theory in VASP, a plane-wave PAW code, using vdW-DF3-opt2, a nonlocal van der Waals functional, with spin. DFT starts from a learned potential's guess (PET-MAD or PET-OMat) where that lies near the starting structure, and from the starting structure too where the guess goes far. A few collinear magnetic orders are tried wherever a moment survives, and the relaxation keeps the starting symmetry unless such an order lowers it. All this is at 0 K, for perfectly ordered crystals, without zero-point energy, spin–orbit coupling or a Hubbard U. VASP gives the energies, forces and stresses, and our own optimiser moves the atoms and the cell, with the stress corrected for the finite cutoff."}, "structure": {"cell": {"a": 8.229, "b": 16.316, "c": 10.958}, "sites": [["K", "4g", 0.2232, 0.1242, 0], ["K", "4h", 0.2359, 0.3868, 0.5], ["Pd", "4e", 0, 0, 0.2519], ["Se", "4g", 0.1453, 0.4134, 0], ["Se", "4h", 0.1668, 0.177, 0.5], ["Se", "8i", 0.0304, 0.8512, 0.2356], ["Se", "8i", 0.1511, 0.6539, 0.3309], ["Se", "8i", 0.1964, 0.3223, 0.1677], ["Se", "8i", 0.2034, 0.5149, 0.267]], "relaxed_in": "vdW-DF3-opt2", "starting_structure": "a measured one from the Crystallography Open Database", "before_relaxation": {"space_group": "Pbam", "cell": {"a": 8.293, "b": 16.432, "c": 10.987}, "sites": [["K", "4g", 0.2224, 0.1256, 0], ["K", "4h", 0.2329, 0.3881, 0.5], ["Pd", "4e", 0, 0, 0.2515], ["Se", "4g", 0.1464, 0.4106, 0], ["Se", "4h", 0.1729, 0.1763, 0.5], ["Se", "8i", 0.0353, 0.8535, 0.2322], ["Se", "8i", 0.1555, 0.6524, 0.3329], ["Se", "8i", 0.1992, 0.3249, 0.1666], ["Se", "8i", 0.2083, 0.5175, 0.2692]]}}, "values": {"volume_Å3_per_atom": 28.29, "density_g_per_cm3": 4.4, "formation_energy_eV_per_atom": -0.369, "band_gap_eV": 0.54, "least_direct_gap_eV": 0.54, "magnetic_order": "none"}, "measured": ["The calculation began from the structure of COD 8107492 (Kim, Zeitschrift für Kristallographie - New Crystal Structures, 2023, doi:10.1515/ncrs-2023-0081)."], "notes_on_the_results": {"notes": ["Relaxed K₂PdSe₁₀: space group Pbam, 52 atoms in the primitive cell, 28.29 Å³ per atom, 4.40 g/cm³", "Neighbours: K1 and K2 have 10 Se at 3.31 to 3.80 Å [2 more Se at 4.33 to 4.39 Å]. Pd has 4 Se (2 at 2.45 and 2 at 2.46 Å) [PdSe₄ square]. Se1, Se2, Se4 and Se5 have 2 Se at 2.40 to 2.41 Å (100 to 106° apart) and 2 K at 3.47 to 3.80 Å. Se3 and Se6 have 1 Se at 2.41 Å, 1 Pd at 2.45 to 2.46 Å (Se–Se–Pd 107 to 108°) and 2 K at 3.31 to 3.53 Å. The shortest K–Pd distance is 3.89 Å.", "DFT ends in this structure both from the starting structure and from a learned potential's guess.", "Formation energy: −0.369 eV per atom, from bcc K (space group Im-3m), fcc Pd (space group Fm-3m, ferromagnetic in vdW-DF3-opt2, unlike the real metal) and trigonal Se (space group P3_121).", "Magnetism: no moments survive from a start with parallel spins.", "Band gap (vdW-DF3-opt2): 0.54 eV, direct, at Γ."]}, "run_times": {"this_calculation": ["The learned potential PET-MAD, first guess at the structure, which DFT may not use (52 atoms): 24 s on 4 vCPUs (AMD EPYC).", "VASP, vdW-DF3-opt2 single point, 5 runs (52 atoms): from 6.0 min (4 k-points, spin-polarised, light settings) to 54 min (32 k-points) on 32 vCPUs, summing to 1.7 h.", "The learned potential PET-OMat, finite-difference Hessian to precondition DFT's relaxation, 2 runs (52 atoms): 18 to 20 s each on 4 vCPUs (AMD EPYC).", "VASP, vdW-DF3-opt2 relaxation, 2 runs (52 atoms): 15 min (4 k-points, 4 steps) and 42 min (8 k-points, 6 steps) on 32 vCPUs.", "VASP, vdW-DF3-opt2 single point with band energies (52 atoms, 16 k-points, bands at 40 k-points): 31 min on 32 vCPUs (Intel Xeon).", "Together these used 101 vCPU-hours."]}}